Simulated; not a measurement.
{"formula": "MgNiIn", "space_group": "Fddd", "property": "optical response and colour of a metal", "method": {"name": "r²SCAN", "program": "dft", "known_error": "In our tests on 21 metals, its reflectance near 633 nm missed the measured one by 4 percentage points in the median, but by 19 to 28 in copper, TiN and AuAl₂, and in an earlier test by 38 in VN."}, "notes": ["The spectrum is that of independent particles, without local fields or spin–orbit coupling. The free electrons' damping isn't calculated, but taken as 0.1 eV. The transitions between bands are smeared by 0.1 eV, and their lifetimes, which would smooth peaks and dips, are left out.", "A reflectance is a flat surface's at normal incidence, and the colour is that of its mirror reflection in daylight. They and ε are means over polarisations. The film is free-standing and has that mean ε, and the sunlight is AM1.5G. The sphere is far smaller than the wavelength, and a value for a range is a mean over photon energy. The dip is the lowest clear local minimum from 390 to 750 nm, and its place is only rough.", "The lowest plasmon is taken as the first energy at which ε₁ rises through zero with an ε₂ under 2, or under 5 if that zero is sharp. The strongest peak of energy loss can lie far higher. Over 8 eV ε₁ often grazes zero, so the plasmon can be many eV wide, and another zero could have counted. Its energy hasn't been tested against measurement."], "structure": {"origin_choice": 2, "cell": {"a": 5.083, "b": 9.035, "c": 17.924}, "sites": [["Mg", "16f", 0.125, 0.2849, 0.125], ["Ni", "16g", 0.125, 0.125, 0.2531], ["In", "16g", 0.125, 0.125, 0.54]], "relaxed_in": "r²SCAN", "starting_structure": "a calculated one from the Alexandria database"}, "values": {"unscreened_plasma_energy_of_free_electrons_eV": 4.11, "least_unscreened_plasma_energy_over_polarisations_eV": 3.21, "polarisation_of_plasmon_and_onset": "along a", "lowest_plasmon_eV": 12.62, "interband_onset_eV": null, "reflectance_percent": {"450 nm": 53, "550 nm": 52, "633 nm": 56, "650 nm": 56}, "permittivity_at_633_nm": {"ε1": -3.2, "ε2": 18}, "dip_in_reflectance": {"wavelength_nm": 510, "reflectance_percent": 51}, "interband_ε2": {"0.5 eV": 94, "0.75 eV": 71, "1 eV": 42, "1.25 eV": 28, "1.5 eV": 21, "2 eV": 18, "3 eV": 20, "5 eV": 5.0}, "plasmonic_quality_−ε1/ε2_at_633_nm": 0.17, "colour_CIELAB": {"L*": 78, "a*": 4, "b*": 0, "C*": 4}, "sunlight_absorbed_by_an_opaque_piece_percent": 37, "daylight_through_a_10_nm_film_percent": 26, "width_of_hyperbolic_range_eV": 0.0, "absorption_of_a_small_sphere_in_water_um2_per_um3": {"400 to 700 nm": 14, "700 to 1350 nm": 5.3}, "mean_interband_ε2_from_800_to_2500_nm": 49}, "ground_state": {"method": "r²SCAN", "program": "dft", "energy_above_hull_meV_per_atom": 0, "magnetic_order": "none"}, "notes_on_the_results": {"notes": ["The free electrons' plasma energy is 4.11 eV (4.6 along a, 3.2 along b and 4.4 along c). The plasmon is given for light polarised along a, where the crystal conducts best. That polarisation's ε₁ first rises through zero at 2.59 eV, but with an ε₂ of 16 that is too damped to count as a plasmon. The lowest zero that is sharp, or has little loss, is the plasmon at 12.62 eV.", "Up to 8 eV, the mean ε₂ of the transitions between bands has a local peak of 21 at 2.9 eV. For light polarised along a, the ε₂ of the transitions between bands is already over 1 at 0.3 eV, the lowest energy that is looked at, so no onset is given. A clear window, in which it stays under 1 just above the plasmon, is looked for only where the plasmon lies under 5 eV.", "At 633 nm, by axis, ε is −2.5 + 19i along a, 2.2 + 17i along b and −9.2 + 19i along c. Depending on the polarisation, it reflects 55% along a, 49% along b and 64% along c, a contrast of 14 points by the unrounded values.", "The absorption of a small sphere of it in water has no strong, clear peak between 0.5 and 5 eV, but rises to 90 μm² per μm³ by 5 eV. The sphere's plasmon needs ε₁ near −3.5 and a small ε₂.", "From 1.76 eV to 2.95 eV, ε₁ is negative for one polarisation and positive for another, and that is the widest of several such stretches. But to count as hyperbolic it has to be larger in size than ε₂ in both, and no such range is 0.05 eV wide. Within that stretch it comes nearest at 2.26 eV, where ε is −2.8 + 16i along a, 3.8 + 18i along b and −3.5 + 16i along c."]}, "run_times": {"this_property": ["r²SCAN single point with independent-particle optics (12 atoms, 320 k-points, 160-point k-mesh for the optics, 165 bands, k·p interpolation between the k-points): 2.2 min on 4 vCPUs (AMD EPYC)."]}}